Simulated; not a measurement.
{"formula": "Mn2Fe3Sb(PO4)6", "space_group": "R3", "property": "Mössbauer parameters", "of": {"nucleus": "121Sb"}, "method": {"name": "r²SCAN", "program": "dft", "known_error": "In our tests its isomer shifts missed 16 measured ones by 0.5 mm/s on average, and its quadrupole couplings missed 83 measured ones of various elements, three of them Sb's, by 10% in the median."}, "notes": ["Those differ slightly, which adds to the error of any difference between the runs, and can by itself fail a check.", "The parameters are for atoms at rest. Velocities are for the γ ray of 37.13 keV. They are calculated without the U, on the structure and in the magnetic order that r²SCAN+U gave. The coupling is eQVzz, for the ground level's tabulated quadrupole moment Q of −543 mb (Stone, IAEA, INDC(NDS)-0833, 2021).", "The hyperfine field rests on the calculated magnetic order, leaves out its orbital and dipolar parts, and isn't given as a value. At Sb in Pd₂MnSb it was 15% too large (Phys. Rev. C 13, OSTI 7362589).", "The isomer shift is against InSb, from the density at the nucleus by a straight line that is fitted to the measured shifts of 16 sites. In our tests that line put InSb itself at +0.47 mm/s, and not at zero. How well it ranks similar crystals hasn't been tested.", "Spin–orbit coupling is left out, which can move the gradients at and beside Sb. In our tests it moved some heavy elements' by next to nothing, and Bi's in Bi₂Se₃ by over half.", "The gradients are those of the magnetic state, whose order, uneven filling of the orbitals or slight distortion can give a site a gradient or an asymmetry that the structure's symmetry forbids.", "The remaining notes are on the crystal's structure and ground state.", "In our tests on oxides, the gap in r²SCAN with a U missed measured ones by 0.5 eV on average, and was about as often too wide as too narrow.", "r²SCAN+U can choose the wrong magnetic order, or give one to a crystal that really has none."], "structure": {"cell": {"a": 8.589, "c": 21.082}, "sites": [["Mn", "3a", 0, 0, -0.0009], ["Mn", "3a", 0, 0, 0.4931], ["Fe", "3a", 0, 0, 0.1396], ["Fe", "3a", 0, 0, 0.3478], ["Fe", "3a", 0, 0, 0.6377], ["Sb", "3a", 0, 0, 0.8493], ["P", "9b", 0.0024, 0.7088, 0.2426], ["P", "9b", 0.0394, 0.3701, 0.4085], ["O", "9b", 0.0175, 0.8381, 0.9135], ["O", "9b", 0.0183, 0.1833, 0.4157], ["O", "9b", 0.1393, 0.4687, 0.471], ["O", "9b", 0.1391, 0.672, 0.8492], ["O", "9b", 0.1392, 0.6745, 0.9696], ["O", "9b", 0.1442, 0.4702, 0.3507], ["O", "9b", 0.1647, 0.6811, 0.2379], ["O", "9b", 0.1689, 0.4788, 0.7387]], "relaxed_in": "r²SCAN+U (U = 1.7 eV on Mn and 2.5 eV on Fe)", "starting_structure": "a calculated one from the Materials Project"}, "values": {"sites": {"Sb": {"isomer_shift_mm_per_s": 9.48, "quadrupole_coupling_mm_per_s": 0.03, "Vzz_1e21_V_per_m2": -0.075, "asymmetry": 0, "Vzz_axis": "along c", "contact_hyperfine_field_T": null}}}, "ground_state": {"method": "r²SCAN+U", "program": "dft", "energy_above_hull_meV_per_atom": 9, "magnetic_order": "ferrimagnetic"}, "notes_on_the_results": {"notes": ["At Sb the calculation gives a contact hyperfine field of +11.5 T, counted as positive along the crystal's net spin moment.", "By Löwdin's projections, Sb's valence shell holds 0.93 s and 1.68 p electrons, of which the p orbital along the axis of Vzz holds 0.56 electrons, and the two across it 0.56 each on average. These counts move charge from anions to cations, so they compare only between sites with like neighbours, and to about 0.03 electron. In our tests an imbalance of under 0.2 electron followed the gradient poorly. In a few test crystals an s electron was worth about −19 mm/s of shift, and a p electron +1."]}, "run_times": {"this_property": ["r²SCAN single point, 2 runs (36 atoms, spin-polarised): 17 s (3×3×3 k-mesh) and 36 s (98 k-points) on 16 vCPUs (AMD EPYC).", "r²SCAN single point with electric field gradients (36 atoms, 98 k-points, spin-polarised): 62 s on 16 vCPUs (AMD EPYC).", "r²SCAN single point (36 atoms, 98 k-points, spin-polarised): 1.8 min on 16 vCPUs (Intel Xeon).", "Together these used 59 vCPU-minutes."]}}